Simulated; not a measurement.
{"formula": "Cs2CaTa6Cl18", "space_group": "R-3", "property": "spin–orbit splittings at the band edges", "method": {"name": "r²SCAN with spin–orbit coupling", "program": "dft", "known_error": "In our tests on 11 semiconductors with no atom heavier than tellurium, r²SCAN's split-off energies were typically 5% under the measured ones (in Carrier and Wei, arXiv:cond-mat/0403409), while its gaps are usually too narrow, and its spin splittings have had only one test against measurement (Sakano et al., arXiv:1205.3005)."}, "notes": ["The bands, and so the gap, were made self-consistent with spin–orbit coupling, with no atom moved.", "The crystal has an inversion, which with time reversal keeps every level twofold, so no band's spins are split.", "Coordinates of k are in the reciprocal axes of the conventional cell.", "The remaining notes are on the crystal's structure and ground state.", "The gap of a halide in r²SCAN is typically 25 to 35% too narrow, by our tests.", "With spin–orbit coupling a gap in r²SCAN is usually too narrow, so it needn't be nearer the real one than the gap without."], "structure": {"cell": {"a": 9.504, "c": 26.023}, "sites": [["Cs", "6c", 0, 0, 0.2754], ["Ca", "3a", 0, 0, 0], ["Ta", "18f", 0.041, 0.1922, 0.5451], ["Cl", "18f", 0.0144, 0.2453, 0.938], ["Cl", "18f", 0.0486, 0.2299, 0.392], ["Cl", "18f", 0.0544, 0.2578, 0.1662]], "relaxed_in": "r²SCAN", "starting_structure": "a calculated one from the Materials Cloud three-dimensional crystals database, as copied in the data set Massive Atomic Diversity"}, "values": {"r²SCAN_gap_without_the_coupling_eV": 1.55, "r²SCAN_gap_with_the_coupling_eV": 1.42, "valence_top_at": "zone-boundary point k = (0, 0, 1.5)", "conduction_bottom_at": "zone-boundary point k = (0, 0, 1.5)", "valence_spin_splitting_meV": 0, "valence_spin_splitting_coefficient_α_eV_Å": 0, "conduction_spin_splitting_meV": 0, "conduction_spin_splitting_coefficient_α_eV_Å": 0}, "ground_state": {"method": "r²SCAN", "program": "dft", "energy_above_hull_meV_per_atom": 0, "magnetic_order": "none"}, "notes_on_the_results": {"notes": ["Without the coupling, neither edge is a threefold level that lies clear of the other bands, so no split-off energy is given."]}, "run_times": {"this_property": ["r²SCAN+SOC single point with band energies (27 atoms, 16 k-points, with a search for the band edges over many further k-points): 26 s on 16 vCPUs (AMD EPYC)."]}}